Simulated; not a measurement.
{"formula": "Tl3Sc3HfS8", "space_group": "R-3m", "property": "effective masses", "method": {"name": "r²SCAN without spin–orbit coupling or phonons, as the bare bands' conductivity masses, averaged over each edge's carriers at 300 K", "program": "The DFT code and BoltzTraP2 26.3.1", "known_error": "In our tests against HSE06 with spin–orbit coupling, r²SCAN's mean masses were 8% off for the electrons of 12 semiconductors and 13% off for the holes of nine, which were mostly too light."}, "notes": ["A carrier's mass is the harmonic mean over directions.", "The distance to the next band is the least at one k-point, among the states within 0.1 eV of the edge.", "Spin–orbit coupling on its heavy atoms can change the masses markedly.", "Coordinates of k are in the reciprocal axes of the conventional cell."], "caution": "Some of these results are doubtful; see the notes after them.", "structure": {"cell": {"a": 7.492, "c": 22.659}, "sites": [["Tl", "9d", 0.5, 0, 0.5], ["Sc", "9e", 0.5, 0, 0], ["Hf", "3a", 0, 0, 0], ["S", "6c", 0, 0, 0.271], ["S", "18h", 0.1644, 0.8356, 0.0626]], "relaxed_in": "r²SCAN", "starting_structure": "a calculated one from the Alexandria database"}, "values": {"electron_mass_mₑ": 0.73, "electron_masses_by_direction_mₑ": {"in the ab plane": 0.51, "along c": 6.1}, "electron_density_of_states_mass_mₑ": 1.4, "effective_density_of_conduction_states_at_300_K_per_cm3": 4.1e+19, "conduction_bottom_at": "zone-boundary point k = (0, 0, 1.5)", "distance_to_the_next_conduction_band_eV": 0.1, "hole_mass_mₑ": 0.41, "hole_masses_by_direction_mₑ": {"in the ab plane": 1.0, "along c": 0.18}, "hole_density_of_states_mass_mₑ": 0.56, "effective_density_of_valence_states_at_300_K_per_cm3": 1.1e+19, "valence_top_at": "zone-boundary point k = (0, 0, 1.5)", "distance_to_the_next_valence_band_eV": 0.62}, "ground_state": {"method": "r²SCAN", "program": "dft", "energy_above_hull_meV_per_atom": 0, "magnetic_order": "none"}, "notes_on_the_results": {"notes": ["HSE06 puts the conduction bottom at Γ, so the electrons' masses may differ from these.", "The remaining notes are on the crystal's structure and ground state.", "Without spin–orbit coupling, a narrow gap in r²SCAN of a compound of Sb, Te, Hg or Tl can be too wide as well as too narrow."]}, "run_times": {"this_property": ["r²SCAN single point with band energies, 2 runs (15 atoms, 25 k-points): 13 s (bands at 1 k-point) and 22 s (bands at 28 k-points) on 4 vCPUs (Intel Xeon).", "r²SCAN single point with band energies, 5 runs (15 atoms, 25 k-points): from 12 s (bands at 140 k-points) to 50 s (bands at 320 k-points) on 16 vCPUs (Intel Xeon), summing to 2.2 min.", "BoltzTraP2, band interpolation and Boltzmann transport (15 atoms, 5 bands, 392 irreducible k-points): 11 s on 4 vCPUs (AMD EPYC).", "Together these used 38 vCPU-minutes."]}}